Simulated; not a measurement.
{"formula": "Cu3VTe3S", "space_group": "R3m", "property": "piezoelectric response", "method": {"name": "r²SCAN, from the Berry phases and stresses of strained cells, the Born charges and the vibrations at Γ, at 0 K", "program": "dft", "known_error": "In our tests of r²SCAN on three crystals like wurtzite, d₃₃ was 2 to 20% from the measured one, and a soft crystal's coefficients, or those whose electrons' and atoms' parts largely cancel, can be much further off."}, "notes": ["The coefficients are the independent ones of one domain, in Voigt's notation, with x along a and y in the plane of a and b. e is for a held strain, and d for a free crystal. Both change sign in the inverted crystal.", "The values leave out spin–orbit coupling.", "The remaining notes are on the crystal's structure and ground state.", "r²SCAN puts Cu's and Ag's filled d levels too high, so such a compound's gap is typically 0.6 to 1.1 eV too narrow, and can close."], "values": {"largest_longitudinal_e_C_per_m2": 0.21, "largest_longitudinal_d_pC_per_N": 4.6, "largest_shear_d_pC_per_N": 6.6, "size_of_hydrostatic_d_pC_per_N": 1.5, "largest_longitudinal_g_mV_m_per_N": 53.3, "largest_thickness_coupling_k2_percent": 0.9, "largest_shear_thickness_coupling_k2_percent": 1.1, "largest_clamped_film_e31f_C_per_m2": 0.19, "largest_harvesting_figure_GPa": 0.41, "e_C_per_m2": {"e15": 0.12, "e22": 0.06, "e31": 0.06, "e33": -0.21}, "d_pC_per_N": {"d15": 5.7, "d22": 1.3, "d31": 1.6, "d33": -4.6}, "elastic_constants_GPa": {"C11": 75.7, "C12": 25.9, "C13": 20.6, "C33": 59.5, "C44": 21.3, "C14": 0.7}}, "structure": {"cell": {"a": 8.055, "c": 10.308}, "sites": [["Cu", "9b", 0.1599, 0.8401, 0], ["V", "3a", 0, 0, 0.1677], ["Te", "9b", 0.1727, 0.8273, 0.2496], ["S", "3a", 0, 0, 0.9538]], "relaxed_in": "r²SCAN", "starting_structure": "a calculated one, made by putting other elements into a structure from the Materials Project or the Crystallography Open Database and relaxing it with the learned potential PET-OMat"}, "ground_state": {"method": "r²SCAN", "program": "dft", "energy_above_hull_meV_per_atom": 3, "magnetic_order": "none"}, "notes_on_the_results": {"notes": ["The longitudinal e is largest in size along c, at −0.21 C/m². Of that, +0.19 comes from the electrons with the atoms held, and −0.40 from the atoms' shifts, to which the vibration at 420 cm⁻¹ (57% S and 41% V, by kinetic energy) gives −0.27.", "A plate's most nearly longitudinal thickness vibration has a coupling k² of up to 0.9%, with the plate's normal along c. Along it, the static permittivity with the cell held is 9.6, and the stiffness against stretching is 60 GPa. A shear thickness vibration's k² is up to 1.1%, with the normal along (x, y, z) = (0.00, 0.51, 0.86). Its motion is along (x, y, z) = (0.00, 0.83, −0.55), with an e of 0.15 C/m² in size and a stiffness at zero field of 22.6 GPa. The static permittivity along that normal is 9.8.", "In a film that its substrate holds in the plane, the transverse coefficient e₃₁,f, which is the charge on its faces for a stretch in the plane, is up to 0.19 C/m² in size, with the film's normal along (x, y, z) = (0.84, 0.00, 0.54). With that normal, e₃₁,f is −0.19 C/m² for a stretch along (x, y, z) = (−0.54, −0.12, 0.84), against +0.01 for one across that. Of the −0.19, +0.16 comes from the electrons with the atoms held, and −0.35 from the atoms' shifts. The harvesting figure e₃₁,f²/ε is up to 0.41 GPa, with the normal along (x, y, z) = (0.84, 0.00, 0.54), where the film's relative permittivity is 10.1.", "In size, the largest longitudinal d is 4.6 pC/N, along c. The largest voltage coefficient g of a plate with electrodes on its faces, which is d over the free crystal's permittivity, both along its normal, is 53.3 mV m/N, along c. The largest shear coefficient of any cut is 6.6 pC/N in size, with the field along (x, y, z) = (0.00, 0.53, 0.85), and the shear in a plane that contains the field. The hydrostatic coefficient, which is the polarisation that an equal pressure on all sides gives, is 1.5 pC/N in size. For a field along the polar axis, in whichever sense gives the larger result, the least of the three principal strain coefficients is −1.6 pC/N."]}, "run_times": {"this_property": ["r²SCAN DFPT Γ-point phonons, permittivity and Born charges with their ground state (8 atoms, 112 k-points, 250-point k-mesh for the density and further k-points of its own for the field's response): 66 s on 16 vCPUs (AMD EPYC).", "r²SCAN single point with Berry-phase polarisation, 5 runs (8 atoms, 6×6×6 k-mesh): 19 to 33 s each on 4 vCPUs (AMD EPYC), summing to 2.4 min.", "Together these used 27 vCPU-minutes."]}}